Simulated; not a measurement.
{"formula": "Ba3Ho2Cu2PtO10", "space_group": "C2/m", "property": "band gap and magnetic moments under pressure", "method": {"name": "r²SCAN, from cells of slightly less and more volume with the shape and atoms relaxed, at 0 K", "program": "our DFT code", "known_error": "In our tests of r²SCAN on nine mostly stiff crystals without moments, the gap's dE/d ln V was on average 1.0 eV from the measured one and its dE/dP 7 meV per GPa, though a soft crystal's error per GPa can be many times that, and those tests say nothing of a magnet's slopes; none of those tests used our PAW files with 4f in the core."}, "notes": ["With 4f held in the core, the band edges are those of the other electrons, and the real crystal may have a 4f level between them.", "The slopes leave out spin–orbit coupling, which can change them.", "The remaining notes are on the crystal's structure and ground state.", "Ho is calculated as trivalent, with its 4f electrons held in the core, so their moment and levels are left out. Its PAW file is pslibrary's, regenerated with an added f projector that was set by agreement with VASP.", "The ground state's values with spin–orbit coupling are our DFT code's without it, plus the changes that VASP finds in r²SCAN, since our DFT code can't add it with our PAW files that hold 4f electrons in the core.", "r²SCAN can choose the wrong magnetic order, or give one to a crystal that really has none."], "caution": "Some of these results are doubtful; see the notes after them.", "values": {"gap_slope_with_pressure_meV_per_GPa": 2.0, "gap_slope_with_log_volume_eV": -0.23, "least_direct_gap_slope_with_log_volume_eV": -0.08, "log_moment_slope_with_log_volume": 0.06, "hydrostatic_bulk_modulus_GPa": 117}, "structure": {"cell": {"a": 12.441, "b": 5.807, "c": 7.375, "beta": 105.6}, "sites": [["Ba", "2a", 0, 0, 0], ["Ba", "4i", 0.1525, 0, 0.538], ["Ho", "4i", 0.311, 0, 0.1259], ["Cu", "4i", 0.4101, 0, 0.7995], ["Pt", "2d", 0, 0.5, 0.5], ["O", "4i", 0.333, 0, 0.4508], ["O", "8j", 0.0179, 0.2806, 0.7198], ["O", "8j", 0.1836, 0.2712, 0.1269]], "relaxed_in": "r²SCAN", "starting_structure": "a calculated one from the Materials Project"}, "ground_state": {"method": "r²SCAN", "program": "our DFT code", "energy_above_hull_meV_per_atom": 0, "band_gap_eV": 1.47, "band_gap_with_spin_orbit_eV": 1.46, "magnetic_order_without_4f_moments": "antiferromagnetic"}, "notes_on_the_results": {"notes": ["With 2% less and more volume (steps of 0.02 in ln V), and the shape and atoms relaxed, in the same magnetic order, the pressure changes by +2.45 and −2.23 GPa, which is a bulk modulus of 117 GPa. Each 1% of volume changes a by 0.21%, b by 0.31% and c by 0.44%, and the angles too.", "The r²SCAN gap changes by +4 meV when squeezed and by −5 meV when stretched, so dE/d ln V is −0.23 eV and dE/dP is 2.0 meV per GPa.", "The least direct gap changes by +1 meV when squeezed and by −2 meV when stretched, so its dE/d ln V is −0.08 eV and its dE/dP is 0.7 meV per GPa.", "The integral of the spin density's size, which is 0.13 μB per atom, changes by −0.12% when squeezed and by +0.12% when stretched, so d ln m/d ln V is 0.06.", "A slope of under 1 eV in the volume is within the method's error, so even its sign is unsure.", "The remaining notes are on the crystal's structure and ground state.", "Without a U, the gap in r²SCAN of a compound with moments on an open d shell can be several times too narrow."]}, "run_times": {"this_property": ["Our DFT code, r²SCAN relaxation in a fixed cell, 7 runs (18 atoms, 162 k-points, spin-polarised): from 46 s (2 steps) to 1.7 min (5 steps) on 16 vCPUs (AMD EPYC), summing to 9.1 min.", "Our DFT code, r²SCAN single point with band energies, 3 runs (18 atoms, 162 k-points, spin-polarised): from 40 s (bands at 51 k-points) to 45 s (bands at 59 k-points) on 16 vCPUs (AMD EPYC), summing to 2.1 min.", "Together these used 3.0 vCPU-hours."]}}